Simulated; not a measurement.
{"formula": "MnV3O8", "space_group": "C2", "property": "refractive index and optical absorption", "method": {"name": "r²SCAN+U by independent particles, moved to HSE06's gap, without excitons, local fields, phonons or spin–orbit coupling", "program": "dft", "known_error": "We have no test on magnets, and in our tests on 54 other crystals with direct gaps over 1.2 eV, it missed the refractive index measured below the gap by 3% on average."}, "notes": ["HSE06 can hold up moments and open a false gap in a compound that is really a metal, as many with one d electron or a mixed valence are.", "The onsets share the error of HSE06's gap. In our tests on 44 magnetic insulators of 3d metals, HSE06 missed the measured gap, mostly an edge of absorption, by 0.7 eV on average, and was usually too wide.", "The remaining notes are on the crystal's structure and ground state.", "In our tests on oxides, the gap in r²SCAN with a U missed measured ones by 0.5 eV on average, and was about as often too wide as too narrow.", "r²SCAN+U can choose the wrong magnetic order, or give one to a crystal that really has none."], "caution": "Some of these results are doubtful; see the notes after them.", "values": {"refractive_index_at_long_wavelengths": 1.84, "electronic_permittivity": 3.39, "refractive_index_at_589_nm": 2.02, "refractive_index_at_589_nm_by_polarisation": {"at 23° from c": 2.0, "at 23° from a": 2.02, "along b": 2.04}, "birefringence_at_long_wavelengths": 0.025, "birefringence_at_589_nm": 0.039, "abbe_number": null, "onset_of_direct_absorption_at_1_per_μm_eV": 2.32, "onset_above_band_gap_eV": 0.1, "onset_of_direct_absorption_at_10_per_μm_eV": 2.63, "direct_absorption_at_589_nm_per_μm": 0, "efficiency_of_an_ideal_solar_cell_0.5_μm_thick_by_direct_absorption_percent": 12.3}, "structure": {"cell": {"a": 8.254, "b": 8.232, "c": 8.087, "beta": 90}, "sites": [["Mn", "2a", 0, 0, 0], ["V", "2b", 0, 0.4555, 0.5], ["V", "4c", 0.2276, 0.7291, 0.2575], ["O", "4c", 0.1017, 0.8637, 0.1757], ["O", "4c", 0.115, 0.5816, 0.3696], ["O", "4c", 0.1384, 0.3282, 0.604], ["O", "4c", 0.1661, 0.1381, 0.8895]], "relaxed_in": "r²SCAN+U (U = 1.7 eV on Mn and 1 eV on V)", "starting_structure": "a calculated one from the Materials Project"}, "ground_state": {"method": "r²SCAN+U", "program": "dft", "energy_above_hull_meV_per_atom": 90, "magnetic_order": "antiferromagnetic"}, "notes_on_the_results": {"notes": ["Every transition is moved up by 1.37 eV, which makes the least direct gap 2.27 eV, as in HSE06. The band gap in HSE06 is 2.22 eV, and without phonons nothing is absorbed between the two.", "The transition across r²SCAN+U's least direct gap is forbidden or nearly so: its Kane energy 2|p|²/m is under 0.01 eV. No transition at that point up to 3.0 eV higher has a mean Kane energy of 1 eV.", "The polarisations' onsets lie close together: their spread, from where one reaches 1 per μm to where all do, is 0.04 eV.", "Up to 9 eV, the mean ε₂, smoothed by 0.1 eV, has peaks of 2.4 at 3.0 eV, 1.2 at 3.7 eV and 3.6 at 5.7 eV.", "The mean index rises by 0.4062 from 656 to 486 nm, for an Abbe number of 2.5, which doesn't count, since the crystal absorbs at or near those wavelengths.", "Sunlight (AM1.5G) offers 10.2 mA/cm² above the band gap of 2.22 eV, of which a film 500 nm thick on a mirror, with no reflection at its front, absorbs 7.0. With only the radiative loss of a perfect absorber with that gap, a film's efficiency would be 12.3%. That is as uncertain as the absorption near the edge.", "The shift exceeds the gap that it corrects, so the strength of the absorption near the edge is uncertain. Where that absorption is strong, the index is uncertain too, even at long wavelengths. In a magnet one shift for all transitions is crude, and those within an ion's own shell, which colour many such crystals, are missing.", "The remaining notes are on the crystal's structure and ground state.", "The crystal's relaxation began in space group P1 with 12 atoms in the primitive cell, and ended within 0.03 Å of the higher symmetry of space group C2.", "Another structure of this formula, one from the Materials Project in space group Cm, lies 43 meV per atom below the crystal."]}, "run_times": {"this_property": ["HSE06 single point with band energies (24 atoms, 16 k-points, bands at 5 k-points, spin-polarised): 77 s on 32 vCPUs (AMD EPYC).", "r²SCAN+U single point with independent-particle optics (24 atoms, 90 k-points, 244 bands, k·p interpolation between the k-points, spin-polarised): 4.5 min on 16 vCPUs (AMD EPYC).", "r²SCAN+U single point with independent-particle optics (24 atoms, 90 k-points, 1 k-point for the optics, 75 empty bands, spin-polarised): 4.3 min on 16 vCPUs (AMD EPYC).", "Together these used 3.1 vCPU-hours."]}}